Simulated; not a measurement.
{"formula": "LaTa7O19", "space_group": "P-6c2", "property": "infrared spectrum", "method": {"name": "r²SCAN, from the harmonic vibrations at Γ and the Born charges", "program": "dft", "known_error": "In our tests of r²SCAN on 200 measured infrared and Raman lines of 41 crystals, half of the frequencies were within 1.6% and nine in ten within 7%, soft ones worst, but no intensity was compared with a measurement."}, "notes": ["By symmetry, the optical modes are 13A1′ + 26E″, seen in Raman spectra alone; 13A2″, seen in infrared spectra alone; 27E′, seen in both Raman and infrared spectra; and 12A1″ + 15A2′, seen in neither.", "Only a few kinds of bond are examined in naming a mode's motion, so it may also stretch others.", "The lines are at their harmonic, transverse frequencies. Stability away from Γ wasn't calculated. Intensities are areas, averaged over directions and for a mole of the formula as it's written. A relative one has the largest as 100, and is null where symmetry forbids the line. Brackets give the direction of the field that is absorbed. Only the main shares of the kinetic energy are given.", "The values leave out spin–orbit coupling.", "The remaining notes are on the crystal's structure and ground state.", "In a wide-gap oxide of Ti, V, Nb, Ta, Mo or W, the gap in r²SCAN is typically 0 to 15% below the measured edge of absorption, by our tests.", "With spin–orbit coupling a gap in r²SCAN is usually too narrow, so it needn't be nearer the real one than the gap without."], "caution": "Some of these results are doubtful; see the notes after them.", "values": {"infrared_active_lines": 40, "strongest_line_cm-1": 270, "its_intensity_km_per_mol": 6421, "total_intensity_km_per_mol": 46799, "highest_polar_longitudinal_frequency_cm-1": 991, "lines": [{"frequency_cm-1": 42, "symmetry": "E″", "relative_intensity": null, "raman_active": true, "kinetic_energy": "Ta 84%"}, {"frequency_cm-1": 49, "symmetry": "E′ (⊥ c)", "relative_intensity": 0, "raman_active": true, "kinetic_energy": "Ta 87%"}, {"frequency_cm-1": 56, "symmetry": "E″", "relative_intensity": null, "raman_active": true, "kinetic_energy": "Ta 94%"}, {"frequency_cm-1": 83, "symmetry": "E″", "relative_intensity": null, "raman_active": true, "kinetic_energy": "Ta 65%, La 30%"}, {"frequency_cm-1": 95, "symmetry": "E″", "relative_intensity": null, "raman_active": true, "kinetic_energy": "Ta 79%, La 17%"}, {"frequency_cm-1": 95, "symmetry": "E′ (⊥ c)", "relative_intensity": 5, "raman_active": true, "kinetic_energy": "Ta 53%, La 40%"}, {"frequency_cm-1": 99, "symmetry": "A1″", "relative_intensity": null, "raman_active": false, "kinetic_energy": "Ta 79%, O 21%"}, {"frequency_cm-1": 104, "symmetry": "A2″ (∥ c)", "relative_intensity": 7, "raman_active": false, "kinetic_energy": "La 60%, Ta 37%"}, {"frequency_cm-1": 104, "symmetry": "A2′", "relative_intensity": null, "raman_active": false, "kinetic_energy": "La 77%, Ta 15%"}, {"frequency_cm-1": 126, "symmetry": "A2′", "relative_intensity": null, "raman_active": false, "kinetic_energy": "Ta 76%, O 21%"}, {"frequency_cm-1": 135, "symmetry": "E″", "relative_intensity": null, "raman_active": true, "kinetic_energy": "Ta 85%"}, {"frequency_cm-1": 151, "symmetry": "E′ (⊥ c)", "relative_intensity": 1, "raman_active": true, "kinetic_energy": "O 50%, Ta 47%"}, {"frequency_cm-1": 154, "symmetry": "A1′", "relative_intensity": null, "raman_active": true, "kinetic_energy": "Ta 74%, O 26%"}, {"frequency_cm-1": 155, "symmetry": "E′ (⊥ c)", "relative_intensity": 37, "raman_active": true, "kinetic_energy": "Ta 45%, O 30%, La 25%"}, {"frequency_cm-1": 156, "symmetry": "A2″ (∥ c)", "relative_intensity": 0, "raman_active": false, "kinetic_energy": "Ta 94%"}, {"frequency_cm-1": 157, "symmetry": "A2′", "relative_intensity": null, "raman_active": false, "kinetic_energy": "Ta 88%"}, {"frequency_cm-1": 159, "symmetry": "E′ (⊥ c)", "relative_intensity": 8, "raman_active": true, "kinetic_energy": "Ta 62%, O 34%"}, {"frequency_cm-1": 161, "symmetry": "A1″", "relative_intensity": null, "raman_active": false, "kinetic_energy": "Ta 94%"}, {"frequency_cm-1": 161, "symmetry": "E″", "relative_intensity": null, "raman_active": true, "kinetic_energy": "Ta 61%, O 35%"}, {"frequency_cm-1": 163, "symmetry": "E″", "relative_intensity": null, "raman_active": true, "kinetic_energy": "Ta 58%, O 38%"}, {"frequency_cm-1": 169, "symmetry": "A1′", "relative_intensity": null, "raman_active": true, "kinetic_energy": "Ta 77%, O 23%"}, {"frequency_cm-1": 177, "symmetry": "E′ (⊥ c)", "relative_intensity": 18, "raman_active": true, "kinetic_energy": "O 69%, Ta 31%"}, {"frequency_cm-1": 182, "symmetry": "A2″ (∥ c)", "relative_intensity": 61, "raman_active": false, "kinetic_energy": "O 43%, Ta 30%, La 27%"}, {"frequency_cm-1": 189, "symmetry": "E″", "relative_intensity": null, "raman_active": true, "kinetic_energy": "Ta 43%, O 33%, La 24%"}, {"frequency_cm-1": 190, "symmetry": "E′ (⊥ c)", "relative_intensity": 5, "raman_active": true, "kinetic_energy": "O 56%, Ta 30%"}, {"frequency_cm-1": 198, "symmetry": "A2′", "relative_intensity": null, "raman_active": false, "kinetic_energy": "O 94%"}, {"frequency_cm-1": 198, "symmetry": "A1′", "relative_intensity": null, "raman_active": true, "kinetic_energy": "O 97%"}, {"frequency_cm-1": 206, "symmetry": "E′ (⊥ c)", "relative_intensity": 2, "raman_active": true, "kinetic_energy": "O 73%, Ta 27%"}, {"frequency_cm-1": 219, "symmetry": "A2′", "relative_intensity": null, "raman_active": false, "kinetic_energy": "O 51%, Ta 41%"}, {"frequency_cm-1": 221, "symmetry": "A1″", "relative_intensity": null, "raman_active": false, "kinetic_energy": "O 53%, Ta 47%"}, {"frequency_cm-1": 221, "symmetry": "E′ (⊥ c)", "relative_intensity": 17, "raman_active": true, "kinetic_energy": "O 58%, Ta 42%"}, {"frequency_cm-1": 223, "symmetry": "A2″ (∥ c)", "relative_intensity": 9, "raman_active": false, "kinetic_energy": "O 95%"}, {"frequency_cm-1": 223, "symmetry": "E″", "relative_intensity": null, "raman_active": true, "kinetic_energy": "O 84%"}, {"frequency_cm-1": 227, "symmetry": "A1′", "relative_intensity": null, "raman_active": true, "kinetic_energy": "Ta 73%, O 27%"}, {"frequency_cm-1": 228, "symmetry": "A2′", "relative_intensity": null, "raman_active": false, "kinetic_energy": "O 52%, Ta 44%"}, {"frequency_cm-1": 233, "symmetry": "A2′", "relative_intensity": null, "raman_active": false, "kinetic_energy": "Ta 66%, O 30%"}, {"frequency_cm-1": 233, "symmetry": "A2″ (∥ c)", "relative_intensity": 1, "raman_active": false, "kinetic_energy": "Ta 90%"}, {"frequency_cm-1": 239, "symmetry": "A1″", "relative_intensity": null, "raman_active": false, "kinetic_energy": "O 51%, Ta 49%"}, {"frequency_cm-1": 244, "symmetry": "A1′", "relative_intensity": null, "raman_active": true, "kinetic_energy": "O 83%, Ta 17%"}, {"frequency_cm-1": 245, "symmetry": "E″", "relative_intensity": null, "raman_active": true, "kinetic_energy": "O 90%"}, {"frequency_cm-1": 259, "symmetry": "E′ (⊥ c)", "relative_intensity": 20, "raman_active": true, "kinetic_energy": "Ta 49%, O 46%"}, {"frequency_cm-1": 267, "symmetry": "E′ (⊥ c)", "relative_intensity": 77, "raman_active": true, "kinetic_energy": "O 55%, Ta 45%"}, {"frequency_cm-1": 270, "symmetry": "A2″ (∥ c)", "relative_intensity": 100, "raman_active": false, "kinetic_energy": "Ta 53%, O 46%"}, {"frequency_cm-1": 276, "symmetry": "E″", "relative_intensity": null, "raman_active": true, "kinetic_energy": "O 76%, Ta 23%"}, {"frequency_cm-1": 285, "symmetry": "E″", "relative_intensity": null, "raman_active": true, "kinetic_energy": "O 61%, Ta 39%"}, {"frequency_cm-1": 298, "symmetry": "E′ (⊥ c)", "relative_intensity": 2, "raman_active": true, "kinetic_energy": "O 82%, Ta 18%"}, {"frequency_cm-1": 306, "symmetry": "E″", "relative_intensity": null, "raman_active": true, "kinetic_energy": "O 82%, Ta 18%"}, {"frequency_cm-1": 309, "symmetry": "A2″ (∥ c)", "relative_intensity": 3, "raman_active": false, "kinetic_energy": "O 92%"}, {"frequency_cm-1": 312, "symmetry": "E′ (⊥ c)", "relative_intensity": 2, "raman_active": true, "kinetic_energy": "O 88%"}, {"frequency_cm-1": 315, "symmetry": "A2′", "relative_intensity": null, "raman_active": false, "kinetic_energy": "O 79%, Ta 21%"}, {"frequency_cm-1": 321, "symmetry": "A1′", "relative_intensity": null, "raman_active": true, "kinetic_energy": "O 82%, Ta 18%"}, {"frequency_cm-1": 322, "symmetry": "A1″", "relative_intensity": null, "raman_active": false, "kinetic_energy": "O 95%"}, {"frequency_cm-1": 324, "symmetry": "E′ (⊥ c)", "relative_intensity": 2, "raman_active": true, "kinetic_energy": "O 81%, Ta 19%"}, {"frequency_cm-1": 339, "symmetry": "A2″ (∥ c)", "relative_intensity": 16, "raman_active": false, "kinetic_energy": "O 97%"}, {"frequency_cm-1": 342, "symmetry": "E″", "relative_intensity": null, "raman_active": true, "kinetic_energy": "O 84%, Ta 16%"}, {"frequency_cm-1": 345, "symmetry": "A1″", "relative_intensity": null, "raman_active": false, "kinetic_energy": "O 97%"}, {"frequency_cm-1": 346, "symmetry": "E′ (⊥ c)", "relative_intensity": 11, "raman_active": true, "kinetic_energy": "O 94%"}, {"frequency_cm-1": 352, "symmetry": "A2′", "relative_intensity": null, "raman_active": false, "kinetic_energy": "O 95%"}, {"frequency_cm-1": 352, "symmetry": "E′ (⊥ c)", "relative_intensity": 4, "raman_active": true, "kinetic_energy": "O 75%, Ta 25%"}, {"frequency_cm-1": 355, "symmetry": "E′ (⊥ c)", "relative_intensity": 7, "raman_active": true, "kinetic_energy": "O 90%"}, {"frequency_cm-1": 356, "symmetry": "A1′", "relative_intensity": null, "raman_active": true, "kinetic_energy": "O 94%"}, {"frequency_cm-1": 389, "symmetry": "E″", "relative_intensity": null, "raman_active": true, "kinetic_energy": "O 96%"}, {"frequency_cm-1": 392, "symmetry": "A2′", "relative_intensity": null, "raman_active": false, "kinetic_energy": "O 93%"}, {"frequency_cm-1": 399, "symmetry": "E′ (⊥ c)", "relative_intensity": 2, "raman_active": true, "kinetic_energy": "O 94%"}, {"frequency_cm-1": 404, "symmetry": "E″", "relative_intensity": null, "raman_active": true, "kinetic_energy": "O 96%"}, {"frequency_cm-1": 412, "symmetry": "E′ (⊥ c)", "relative_intensity": 57, "raman_active": true, "kinetic_energy": "O 94%"}, {"frequency_cm-1": 418, "symmetry": "A1′", "relative_intensity": null, "raman_active": true, "kinetic_energy": "O 97%"}, {"frequency_cm-1": 424, "symmetry": "A1″", "relative_intensity": null, "raman_active": false, "kinetic_energy": "O 90%"}, {"frequency_cm-1": 435, "symmetry": "A2′", "relative_intensity": null, "raman_active": false, "kinetic_energy": "O 87%"}, {"frequency_cm-1": 437, "symmetry": "A2″ (∥ c)", "relative_intensity": 12, "raman_active": false, "kinetic_energy": "O 99%"}, {"frequency_cm-1": 441, "symmetry": "A1′", "relative_intensity": null, "raman_active": true, "kinetic_energy": "O 83%, Ta 17%"}, {"frequency_cm-1": 462, "symmetry": "E″", "relative_intensity": null, "raman_active": true, "kinetic_energy": "O 98%", "motion": "stretches Ta–O"}, {"frequency_cm-1": 466, "symmetry": "A1″", "relative_intensity": null, "raman_active": false, "kinetic_energy": "O 96%"}, {"frequency_cm-1": 466, "symmetry": "A2′", "relative_intensity": null, "raman_active": false, "kinetic_energy": "O 95%"}, {"frequency_cm-1": 466, "symmetry": "A2″ (∥ c)", "relative_intensity": 2, "raman_active": false, "kinetic_energy": "O 96%"}, {"frequency_cm-1": 474, "symmetry": "A1′", "relative_intensity": null, "raman_active": true, "kinetic_energy": "O 94%"}, {"frequency_cm-1": 476, "symmetry": "E″", "relative_intensity": null, "raman_active": true, "kinetic_energy": "O 98%", "motion": "stretches Ta–O"}, {"frequency_cm-1": 488, "symmetry": "E′ (⊥ c)", "relative_intensity": 76, "raman_active": true, "kinetic_energy": "O 99%", "motion": "stretches Ta–O"}, {"frequency_cm-1": 488, "symmetry": "A2′", "relative_intensity": null, "raman_active": false, "kinetic_energy": "O 92%"}, {"frequency_cm-1": 490, "symmetry": "E′ (⊥ c)", "relative_intensity": 7, "raman_active": true, "kinetic_energy": "O 98%", "motion": "stretches Ta–O"}, {"frequency_cm-1": 528, "symmetry": "A2″ (∥ c)", "relative_intensity": 70, "raman_active": false, "kinetic_energy": "O 97%", "motion": "stretches Ta–O"}, {"frequency_cm-1": 530, "symmetry": "E″", "relative_intensity": null, "raman_active": true, "kinetic_energy": "O 99%", "motion": "stretches Ta–O"}, {"frequency_cm-1": 566, "symmetry": "E′ (⊥ c)", "relative_intensity": 32, "raman_active": true, "kinetic_energy": "O 99%", "motion": "stretches Ta–O"}, {"frequency_cm-1": 569, "symmetry": "E″", "relative_intensity": null, "raman_active": true, "kinetic_energy": "O 99%", "motion": "stretches Ta–O"}, {"frequency_cm-1": 572, "symmetry": "A1″", "relative_intensity": null, "raman_active": false, "kinetic_energy": "O 98%"}, {"frequency_cm-1": 576, "symmetry": "A1′", "relative_intensity": null, "raman_active": true, "kinetic_energy": "O 97%"}, {"frequency_cm-1": 610, "symmetry": "E′ (⊥ c)", "relative_intensity": 3, "raman_active": true, "kinetic_energy": "O 99%", "motion": "stretches Ta–O"}, {"frequency_cm-1": 618, "symmetry": "A2″ (∥ c)", "relative_intensity": 0, "raman_active": false, "kinetic_energy": "O 100%", "motion": "stretches Ta–O"}, {"frequency_cm-1": 621, "symmetry": "A1″", "relative_intensity": null, "raman_active": false, "kinetic_energy": "O 100%", "motion": "stretches Ta–O"}, {"frequency_cm-1": 624, "symmetry": "A2′", "relative_intensity": null, "raman_active": false, "kinetic_energy": "O 100%", "motion": "stretches Ta–O"}, {"frequency_cm-1": 626, "symmetry": "A1′", "relative_intensity": null, "raman_active": true, "kinetic_energy": "O 100%", "motion": "stretches Ta–O"}, {"frequency_cm-1": 643, "symmetry": "E″", "relative_intensity": null, "raman_active": true, "kinetic_energy": "O 99%", "motion": "stretches Ta–O"}, {"frequency_cm-1": 643, "symmetry": "E″", "relative_intensity": null, "raman_active": true, "kinetic_energy": "O 99%", "motion": "stretches Ta–O"}, {"frequency_cm-1": 662, "symmetry": "E′ (⊥ c)", "relative_intensity": 9, "raman_active": true, "kinetic_energy": "O 99%", "motion": "stretches Ta–O"}, {"frequency_cm-1": 668, "symmetry": "E′ (⊥ c)", "relative_intensity": 1, "raman_active": true, "kinetic_energy": "O 99%", "motion": "stretches Ta–O"}, {"frequency_cm-1": 695, "symmetry": "E″", "relative_intensity": null, "raman_active": true, "kinetic_energy": "O 99%", "motion": "stretches Ta–O"}, {"frequency_cm-1": 700, "symmetry": "E″", "relative_intensity": null, "raman_active": true, "kinetic_energy": "O 99%", "motion": "stretches Ta–O"}, {"frequency_cm-1": 769, "symmetry": "A2′", "relative_intensity": null, "raman_active": false, "kinetic_energy": "O 92%", "motion": "stretches Ta–O"}, {"frequency_cm-1": 854, "symmetry": "A1″", "relative_intensity": null, "raman_active": false, "kinetic_energy": "O 98%", "motion": "stretches Ta–O"}, {"frequency_cm-1": 854, "symmetry": "A1′", "relative_intensity": null, "raman_active": true, "kinetic_energy": "O 99%", "motion": "stretches Ta–O"}, {"frequency_cm-1": 871, "symmetry": "E′ (⊥ c)", "relative_intensity": 16, "raman_active": true, "kinetic_energy": "O 100%", "motion": "stretches Ta–O"}, {"frequency_cm-1": 873, "symmetry": "E′ (⊥ c)", "relative_intensity": 4, "raman_active": true, "kinetic_energy": "O 100%", "motion": "stretches Ta–O"}, {"frequency_cm-1": 915, "symmetry": "E″", "relative_intensity": null, "raman_active": true, "kinetic_energy": "O 100%", "motion": "stretches Ta–O"}, {"frequency_cm-1": 917, "symmetry": "E″", "relative_intensity": null, "raman_active": true, "kinetic_energy": "O 100%", "motion": "stretches Ta–O"}, {"frequency_cm-1": 939, "symmetry": "A2″ (∥ c)", "relative_intensity": 23, "raman_active": false, "kinetic_energy": "O 98%", "motion": "stretches Ta–O"}, {"frequency_cm-1": 991, "symmetry": "A1″", "relative_intensity": null, "raman_active": false, "kinetic_energy": "O 96%", "motion": "stretches Ta–O"}]}, "structure": {"cell": {"a": 6.243, "c": 20.029}, "sites": [["La", "2a", 0, 0, 0], ["Ta", "2c", "1/3", "2/3", 0], ["Ta", "12l", 0.0265, 0.3351, 0.1563], ["O", "4g", 0, 0, 0.1327], ["O", "4h", "1/3", "2/3", 0.1681], ["O", "6k", 0.0425, 0.2905, 0.25], ["O", "12l", 0.0977, 0.3888, 0.0575], ["O", "12l", 0.4206, 0.0877, 0.6538]], "relaxed_in": "r²SCAN", "starting_structure": "a calculated one from the Materials Project"}, "ground_state": {"method": "r²SCAN", "program": "dft", "energy_above_hull_meV_per_atom": 0, "magnetic_order": "none"}, "notes_on_the_results": {"notes": ["The Born charges, as means over directions and each element's atoms, are 4.33 for La, 7.30 for Ta and −2.92 for O. A line's dipole needn't follow from the mean Born charges, since their principal values run from 6.35 to 9.46 for Ta and from −6.24 to −1.07 for O.", "The stiffness against its softest strain is too small, or too uncertain, to tell whether the structure is mechanically stable.", "The remaining notes are on the crystal's structure and ground state.", "The ground state's band edges weren't searched for again with spin–orbit coupling, so its gap with that may be too wide."]}, "run_times": {"this_property": ["r²SCAN DFPT Γ-point phonons, permittivity and Born charges with their ground state (54 atoms, 32 k-points, further k-points of its own for the field's response): 11 s on one H100 GPU."]}}